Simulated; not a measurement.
{"formula": "CsYbCoS3", "space_group": "Cmcm", "property": "a calculation that gave no result", "of": {"calculation": "the electrons' response", "settings": {"functional": "hse06"}}, "method": {"name": "the electrons' response in HSE06, for the crystal as relaxed in r²SCAN+rVV10", "program": "dft"}, "notes": ["The remaining notes are on the crystal's structure and ground state.", "r²SCAN binds trivalent Yb too weakly, by about 0.6 eV for each Yb atom beyond its usual error, and divalent YbCl₂ by 0.4, in our tests against measurement. It also puts Yb's filled 4f levels too high, which narrows the gap of a compound of divalent Yb or closes it.", "r²SCAN+rVV10 can give a metal moments that are too large, or that the real one lacks, and can choose the wrong order."], "caution": "The crystal's structure or ground state is in some doubt; see the notes after the results.", "structure": {"cell": {"a": 3.918, "b": 15.216, "c": 10.36}, "sites": [["Cs", "4c", 0, 0.263, 0.25], ["Yb", "4a", 0, 0, 0], ["Co", "4c", 0, 0.5372, 0.25], ["S", "4c", 0, 0.9527, 0.25], ["S", "8f", 0, 0.386, 0.5639]], "relaxed_in": "r²SCAN+rVV10", "starting_structure": "a calculated one from the Materials Project"}, "ground_state": {"method": "r²SCAN+rVV10", "program": "dft", "energy_above_hull_meV_per_atom": 0, "magnetic_order": "antiferromagnetic"}, "notes_on_the_results": {"notes": ["It was stopped before it finished.", "The remaining notes are on the crystal's structure and ground state.", "With an open 4f shell on Yb, the crystal may really have a gap: in our tests r²SCAN left none in NaYbS₂, to which HSE06 gave 2.2 eV."]}, "run_times": {"this_calculation": ["HSE06 single point, unfinished (24 atoms, 16 k-points, spin-polarised): 5.0 h on 16 vCPUs (AMD EPYC)."]}}